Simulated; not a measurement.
{"material": "amorphous SiO₂/largely crystalline HfO₂ with an oxide layer of 75% Sm and 25% Ga", "family": "dipole layers between amorphous silica and largely crystalline hafnia", "design": {"dopant": "Sm", "codopant": "Ga", "share": 25}, "added_cations_1e14_per_cm2": {"Ga": 1.81, "Sm": 5.44}, "method": "Learned potentials made this structure. NEP89 quenched the two films, and PET-MAD relaxed them, and then, with every mass set to 25 u, melted the middle of the stack at 5000 K, held it at 3200 K for 4.5 ps, cooled it to 1400 K in 9 ps and then to 100 K, and relaxed it. r²SCAN in our DFT code at 500 eV (PAW, Γ point, dipole correction) then relaxed it for up to 12 steps, towards 0.12 eV/Å. Atoms tagged 0 stayed where the potentials put them, and those tagged 2 moved as one body. The undoped stacks' and crystalline oxides' values were calculated beforehand in our DFT code, with the same PAW files. A threshold shift is the vacuum step of a blank, which is the same stack with a layer of HfO₂, less this stack's. The learned potential is poor for open 4f shells, so it melted Y in place of Sm, and only the DFT relaxation tells the two apart. There Sm is trivalent, with its 4f electrons held in the core, so their levels are left out of the gap.", "check_against_measurements": "This method missed its check: for six elements, differences between mean shifts were 0.32 V off, where 0.25 was allowed and predicting no change gives 0.44. That supports a large change's direction, and not its size. The other quantities are unchecked. No measured shift was compared for Ga. No measured shift was compared for Sm.", "limits": "There is no silicon channel, gate metal or fixed charge, and the layer was put at the interface by hand. The potentials have no explicit long-range electrostatics. PET-MAD's energies favour large dipoles more than r²SCAN's do, so it probably exaggerates differences between layers. The slab's free faces can set its gap. The melt's height is fixed by an assumed volume for each oxide, which the added thickness mostly repeats.", "note": "This is one small glass. Its step scatters from glass to glass by 0.6 to 1.2 V, depending on the layer, so only the mean of many is a prediction. A state's shares are as our DFT code divides it among the atoms, and another division would give other shares.", "caution": "Some of these results are doubtful; see the notes after them.", "zero_of_the_shifts": "The blank only adds HfO₂ to HfO₂, which should shift nothing, yet its vacuum step lies 0.26 ± 0.05 V from that of the stack with no layer, for an unknown cause. So the zero of these shifts is unsure by about that much, and those from the blank were mostly more negative than the measured ones.", "threshold_shift_of_all_cells_V": {"mean": -0.354, "standard_error": 0.072, "cells": 126, "mean_from_the_stack_with_no_layer": -0.102}, "r2SCAN": {"vacuum_step_hafnia_less_silica_eV": -2.546, "slab_gap_eV": 3.609, "highest_filled_state_shares": {"Si": 0.0, "O": 0.92, "Hf": 0.01, "Sm": 0.07, "Ga": 0.0}, "lowest_empty_state_shares": {"Si": 0.0, "O": 0.38, "Hf": 0.62, "Sm": 0.0, "Ga": 0.0}, "threshold_shift_V": 1.173, "largest_force_left_eV_per_angstrom": 0.294, "dopants": {"Ga": {"effective_coordination_number": 3.95, "oxygen_bond_angstrom": 1.853, "share_of_its_oxygens_on_Si": 0.12, "share_of_its_oxygens_on_Hf": 0.75}, "Sm": {"effective_coordination_number": 5.29, "oxygen_bond_angstrom": 2.324, "share_of_its_oxygens_on_Si": 0.42, "share_of_its_oxygens_on_Hf": 0.62}}, "Si_O_Si_bridges": 43, "oxygens_on_one_Si": 10, "O_O_bonds": 0}, "structure_from_the_learned_potentials": {"cell_angstrom": [10.5, 10.5, 29.0], "elements": "Si Si Si O Si O Si O O O O Si Si Si Si O O Si O Si Si O O Si O Si O O Si O O Si O Si O Si Si O Si Si Si O O O O O O O O Si O O O O Si O O O O O O O O O O O O O O O O O O Hf Hf O O O O O O O O O Hf O O O O O O O O Hf O O O Hf O Hf O O Hf O Hf Hf Hf O O O Hf O O Hf Hf O O Hf O O Hf Hf O O O Hf Hf O O Hf Hf O Hf O O O O Hf Hf O O Hf O O Sm Sm O O O Ga Sm O O Sm O O O O O Sm Ga O Sm O", "tags": "10111100011101110101110110100110100001000111000001010100100100000101011121111211211122212221211122121122112222222211222211212111121121211212122111111111111111111111", "positions_angstrom": [[5.645, 9.375, 12.751], [4.583, 10.281, 6.13], [4.47, 6.26, 10.549], [0.685, 7.698, 12.817], [6.611, 6.589, 13.5], [8.125, 4.068, 10.157], [7.96, 3.932, 8.516], [3.571, 0.845, 5.373], [2.392, 4.998, 7.635], [2.888, 5.132, 15.434], [5.697, 6.906, 9.655], [8.316, 5.289, 11.244], [2.43, 1.911, 5.89], [3.306, 10.289, 11.228], [4.519, 3.164, 10.428], [3.101, 0.554, 9.823], [4.439, 0.126, 7.733], [2.009, 2.258, 11.855], [9.932, 1.533, 7.389], [9.86, 1.006, 11.194], [5.875, 1.735, 12.933], [4.192, 6.806, 12.01], [4.771, 2.489, 8.911], [0.695, 8.798, 11.638], [4.941, 4.687, 10.479], [3.667, 1.329, 8.535], [3.09, 6.461, 9.724], [2.744, 3.464, 5.461], [8.448, 7.494, 6.687], [7.81, 6.388, 14.68], [4.786, 9.656, 11.376], [3.612, 7.319, 6.418], [2.273, 9.088, 11.426], [7.721, 10.218, 5.949], [0.664, 5.128, 5.769], [2.115, 6.365, 8.466], [6.062, 6.389, 8.156], [8.999, 1.796, 12.251], [2.249, 4.91, 6.01], [8.604, 1.15, 8.242], [9.87, 1.815, 5.785], [2.956, 3.145, 10.883], [0.109, 8.39, 10.196], [8.794, 6.54, 10.312], [9.361, 3.34, 5.448], [0.924, 1.578, 5.32], [7.606, 2.42, 8.058], [9.434, 7.773, 7.965], [8.337, 8.736, 5.647], [9.944, 7.197, 9.377], [4.711, 6.505, 7.296], [5.317, 2.258, 11.523], [7.852, 10.403, 7.562], [2.877, 0.933, 12.336], [9.651, 4.77, 6.191], [9.295, 4.494, 7.764], [0.623, 6.166, 9.03], [6.132, 10.405, 5.604], [3.072, 6.178, 5.361], [9.406, 4.946, 12.414], [4.128, 8.732, 5.831], [7.008, 7.414, 7.381], [8.808, 6.131, 5.857], [6.715, 4.896, 8.146], [2.352, 7.602, 7.427], [10.321, 10.124, 11.95], [8.712, 0.802, 5.206], [4.529, 9.217, 13.925], [2.51, 1.845, 7.517], [9.07, 0.827, 9.762], [7.023, 5.691, 12.174], [0.752, 1.83, 10.934], [8.67, 1.713, 23.721], [5.56, 8.012, 18.469], [8.838, 0.014, 19.525], [7.337, 9.546, 18.49], [4.612, 8.958, 20.004], [8.64, 3.464, 21.766], [1.886, 9.048, 19.782], [6.972, 7.069, 19.449], [0.985, 8.699, 23.794], [7.477, 1.7, 19.392], [7.556, 0.883, 15.848], [4.558, 4.326, 19.199], [4.794, 5.202, 22.251], [8.673, 8.706, 23.73], [8.637, 10.453, 21.774], [9.62, 5.144, 20.143], [5.914, 3.455, 21.954], [3.424, 1.706, 23.733], [8.643, 6.964, 21.765], [1.792, 2.069, 15.931], [0.67, 6.958, 21.965], [3.976, 5.206, 17.162], [2.514, 8.714, 15.582], [8.791, 6.144, 17.587], [3.426, 8.697, 23.721], [7.384, 6.955, 23.347], [0.156, 4.504, 15.037], [10.05, 5.21, 22.252], [3.541, 6.916, 18.39], [10.211, 0.065, 17.898], [7.378, 3.459, 23.347], [3.391, 6.935, 21.773], [2.228, 7.066, 19.893], [3.214, 10.493, 19.608], [10.05, 8.705, 22.264], [3.384, 10.458, 21.776], [3.385, 3.446, 21.767], [3.424, 5.193, 23.727], [10.05, 1.707, 22.259], [0.983, 1.708, 23.789], [0.98, 5.208, 23.785], [7.381, 10.457, 23.355], [8.9, 6.913, 19.518], [0.627, 6.972, 18.674], [0.662, 3.457, 21.968], [2.135, 10.453, 23.364], [6.234, 8.703, 23.778], [0.663, 10.455, 21.981], [8.883, 3.325, 19.544], [7.276, 5.379, 16.594], [6.229, 5.206, 23.776], [6.505, 0.249, 12.852], [8.67, 5.214, 23.718], [2.777, 3.579, 19.774], [5.824, 2.732, 18.744], [9.586, 8.73, 20.121], [5.49, 3.922, 16.712], [2.133, 6.949, 23.358], [0.972, 1.638, 17.716], [6.936, 2.796, 13.561], [4.793, 1.707, 22.257], [1.9, 5.175, 20.395], [6.231, 1.712, 23.78], [9.905, 1.647, 20.174], [5.413, 1.451, 17.26], [4.802, 8.701, 22.254], [6.403, 2.456, 15.532], [5.909, 10.456, 21.97], [10.174, 3.199, 17.986], [2.134, 3.453, 23.356], [5.916, 6.952, 21.956], [5.229, 9.294, 16.898], [1.109, 8.71, 17.23], [3.417, 7.27, 13.96], [4.891, 1.674, 14.302], [1.503, 3.048, 13.179], [2.564, 0.072, 17.656], [6.644, 10.456, 17.069], [0.359, 5.293, 17.171], [5.303, 6.231, 14.35], [6.675, 8.131, 12.905], [9.184, 3.215, 13.721], [4.557, 1.721, 20.062], [7.967, 3.746, 15.684], [5.652, 6.466, 17.11], [2.307, 4.172, 17.861], [0.279, 7.148, 15.973], [3.704, 10.465, 15.619], [1.826, 3.628, 14.895], [7.338, 4.112, 18.507], [9.987, 6.506, 14.108], [1.966, 1.75, 19.489]]}, "structure_after_r2SCAN": {"cell_angstrom": [10.5, 10.5, 29.0], "elements": "Si Si Si O Si O Si O O O O Si Si Si Si O O Si O Si Si O O Si O Si O O Si O O Si O Si O Si Si O Si Si Si O O O O O O O O Si O O O O Si O O O O O O O O O O O O O O O O O O Hf Hf O O O O O O O O O Hf O O O O O O O O Hf O O O Hf O Hf O O Hf O Hf Hf Hf O O O Hf O O Hf Hf O O Hf O O Hf Hf O O O Hf Hf O O Hf Hf O Hf O O O O Hf Hf O O Hf O O Sm Sm O O O Ga Sm O O Sm O O O O O Sm Ga O Sm O", "tags": "10111100011101110101110110100110100001000111000001010100100100000101011121111211211122212221211122121122112222222211222211212111121121211212122111111111111111111111", "positions_angstrom": [[5.614, 9.673, 12.606], [4.583, 10.281, 6.13], [4.501, 6.34, 10.498], [0.915, 7.7, 12.635], [6.541, 6.914, 13.2], [8.117, 4.094, 10.144], [7.96, 3.932, 8.516], [3.571, 0.845, 5.373], [2.392, 4.998, 7.635], [2.807, 5.514, 15.168], [5.719, 6.987, 9.62], [8.32, 5.309, 11.21], [2.43, 1.911, 5.89], [3.306, 10.487, 11.204], [4.49, 3.26, 10.339], [2.955, 0.643, 9.79], [4.439, 0.126, 7.733], [1.961, 2.445, 11.781], [9.932, 1.533, 7.389], [9.865, 1.036, 11.185], [5.899, 2.018, 12.833], [4.371, 6.882, 11.983], [4.771, 2.489, 8.911], [0.833, 8.857, 11.506], [4.94, 4.77, 10.389], [3.667, 1.329, 8.535], [3.075, 6.528, 9.748], [2.744, 3.464, 5.461], [8.448, 7.494, 6.687], [7.779, 7.03, 14.37], [4.839, 10.001, 11.206], [3.612, 7.319, 6.418], [2.426, 9.171, 11.458], [7.721, 10.218, 5.949], [0.664, 5.128, 5.769], [2.115, 6.365, 8.466], [6.062, 6.389, 8.156], [9.003, 1.697, 12.324], [2.249, 4.91, 6.01], [8.604, 1.15, 8.242], [9.87, 1.815, 5.785], [2.927, 3.256, 10.776], [0.264, 8.43, 10.075], [8.903, 6.589, 10.369], [9.361, 3.34, 5.448], [0.924, 1.578, 5.32], [7.606, 2.42, 8.058], [9.434, 7.773, 7.965], [8.337, 8.736, 5.647], [9.999, 7.217, 9.354], [4.711, 6.505, 7.296], [5.314, 2.376, 11.406], [7.852, 10.403, 7.562], [2.809, 1.103, 12.32], [9.651, 4.77, 6.191], [9.295, 4.494, 7.764], [0.631, 6.136, 9.03], [6.132, 10.405, 5.604], [3.072, 6.178, 5.361], [9.339, 4.885, 12.391], [4.128, 8.732, 5.831], [7.008, 7.414, 7.381], [8.808, 6.131, 5.857], [6.715, 4.896, 8.146], [2.352, 7.602, 7.427], [10.444, 10.147, 11.867], [8.712, 0.802, 5.206], [4.454, 9.483, 13.715], [2.51, 1.845, 7.517], [9.066, 0.837, 9.769], [7.023, 5.872, 12.04], [0.687, 1.966, 10.919], [8.345, 2.233, 23.442], [5.308, 8.645, 18.157], [8.581, 0.526, 19.231], [7.12, 10.054, 18.136], [4.306, 9.471, 19.714], [8.315, 3.984, 21.488], [1.568, 9.562, 19.583], [6.612, 7.698, 19.226], [0.661, 9.219, 23.516], [7.168, 2.173, 19.149], [7.521, 1.607, 15.684], [4.226, 4.876, 18.948], [4.47, 5.721, 21.972], [8.349, 9.225, 23.452], [8.312, 10.972, 21.496], [9.294, 5.659, 19.813], [5.59, 3.974, 21.676], [3.1, 2.225, 23.454], [8.318, 7.483, 21.486], [1.585, 2.354, 15.624], [0.345, 7.477, 21.686], [3.688, 5.701, 16.991], [2.2, 9.24, 15.152], [8.351, 6.804, 17.256], [3.101, 9.216, 23.442], [7.059, 7.474, 23.068], [0.09, 4.753, 14.949], [9.725, 5.729, 21.973], [3.014, 7.451, 18.032], [9.975, 0.579, 17.641], [7.054, 3.979, 23.068], [3.066, 7.454, 21.494], [1.838, 7.571, 19.636], [2.898, 10.982, 19.352], [9.725, 9.224, 21.985], [3.06, 10.978, 21.497], [3.061, 3.965, 21.488], [3.099, 5.712, 23.448], [9.726, 2.226, 21.98], [0.659, 2.227, 23.51], [0.656, 5.727, 23.506], [7.057, 10.976, 23.076], [8.533, 7.442, 19.207], [0.216, 7.523, 18.495], [0.338, 3.976, 21.69], [1.81, 10.972, 23.085], [5.91, 9.222, 23.5], [0.339, 10.974, 21.702], [8.552, 3.805, 19.295], [6.878, 6.132, 16.043], [5.904, 5.725, 23.497], [6.475, 0.514, 12.89], [8.346, 5.733, 23.439], [2.492, 4.012, 19.491], [5.563, 3.283, 18.501], [9.245, 9.248, 19.865], [5.24, 4.494, 16.489], [1.809, 7.468, 23.079], [0.762, 2.121, 17.447], [6.933, 3.133, 13.372], [4.469, 2.226, 21.978], [1.544, 5.625, 19.971], [5.907, 2.232, 23.501], [9.596, 2.139, 19.943], [5.277, 2.022, 16.976], [4.477, 9.22, 21.975], [6.222, 3.094, 15.33], [5.585, 10.975, 21.691], [9.813, 3.543, 17.725], [1.809, 3.972, 23.077], [5.591, 7.471, 21.677], [5.074, 9.884, 16.543], [0.86, 9.16, 16.916], [3.157, 7.596, 13.734], [4.828, 2.138, 14.108], [1.516, 3.332, 13.048], [2.362, 0.54, 17.408], [6.49, 11.044, 16.725], [-0.017, 5.69, 17.102], [5.454, 6.472, 14.337], [6.596, 8.413, 12.567], [9.176, 3.162, 13.857], [4.219, 2.275, 19.784], [7.726, 4.45, 15.439], [5.253, 7.039, 16.922], [2.036, 4.39, 17.525], [0.179, 7.419, 15.746], [3.443, 11.008, 15.245], [1.759, 4.001, 14.746], [7.009, 4.647, 18.406], [9.92, 6.645, 13.846], [1.635, 2.196, 19.276]]}, "notes_on_the_results": {"known_limit": "Where our DFT code holds a lanthanide's 4f shell in the core, it uses pslibrary's PAW files with an added f projector. That projector was set by agreement with VASP, so a repeat in VASP isn't wholly independent. "}, "run_times": ["melt and quench of 2 cells with the learned potential PET-MAD, 64 runs (164 atoms): 3,313 to 5,301 s each on 4 vCPUs (AMD EPYC, Intel Xeon).", "r²SCAN relaxation in our DFT code, 128 runs (164 atoms): 157 to 1,051 s each on 16 vCPUs (AMD EPYC, Intel Xeon).", "HSE06 single point in our DFT code, 4 runs (164 atoms): 526 to 1,251 s each on 16 vCPUs (AMD EPYC, Intel Xeon)."]}